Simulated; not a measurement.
{"formula": "K2AtBr", "space_group": "R-3m", "property": "refractive index and optical absorption", "method": {"name": "r²SCAN with spin–orbit coupling, by independent particles, with the shift that would give HSE06's gap without the coupling, and without excitons, local fields or phonons", "program": "dft", "known_error": "In our tests it missed 15 measured gaps of compounds of Tl, Pb or Bi by 0.4 eV on average, mostly too low, and eight refractive indices were 4% too high."}, "notes": ["Each transition is smeared by 0.1 eV, which limits how well an onset is placed.", "The onsets rest on HSE06's gap, which is too narrow in such halides, and leave out excitons, which lower a real edge and so take back part of that error. In our tests on five, that gap lay from 1.5 eV under the measured edge of absorption to 0.3 above it.", "The remaining notes are on the crystal's structure and ground state.", "Nearly all the compounds of At from which the hull is built are copies of like elements' compounds, so a missing competing phase is likelier than usual.", "Spin–orbit coupling, left out unless a result names it, is strong in At. In our r²SCAN tests it raised four astatides' formation energies by 0.2 eV per At atom, lowered KAtF₄'s by as much, and narrowed the astatides' gaps by up to 0.9 eV.", "The gap in r²SCAN+rVV10 is typically 20 to 30% too narrow, by our tests.", "With spin–orbit coupling a gap in r²SCAN+rVV10 is usually too narrow, so it needn't be nearer the real one than the gap without."], "values": {"refractive_index_at_long_wavelengths": 1.75, "electronic_permittivity": 3.06, "refractive_index_at_589_nm": 1.8, "birefringence_at_long_wavelengths": 0.002, "birefringence_at_589_nm": 0.001, "abbe_number": 20, "onset_of_direct_absorption_at_1_per_μm_eV": 3.37, "onset_above_band_gap_eV": 0.15, "onset_of_direct_absorption_at_10_per_μm_eV": 4.99, "direct_absorption_at_589_nm_per_μm": 0, "efficiency_of_an_ideal_solar_cell_0.5_μm_thick_by_direct_absorption_percent": 1.8}, "structure": {"cell": {"a": 4.84, "c": 23.853}, "sites": [["K", "6c", 0, 0, 0.2417], ["At", "3a", 0, 0, 0], ["Br", "3b", 0, 0, 0.5]], "relaxed_in": "r²SCAN+rVV10", "starting_structure": "a guess, made by putting other elements into another crystal's structure, with its cell estimated from like compounds, by learned potentials and a fit to DFT's volumes"}, "ground_state": {"method": "r²SCAN+rVV10", "program": "dft", "energy_above_hull_meV_per_atom": 11, "magnetic_order": "none"}, "notes_on_the_results": {"notes": ["Every transition is moved up by 0.34 eV, which without the coupling would make the least direct gap 4.06 eV, as in HSE06. The coupling narrows r²SCAN's least direct gap by 0.84 eV, to 2.89 eV, which the shift makes 3.22 eV. It narrows r²SCAN's band gap by 0.84 eV, and the same change turns the 4.06 eV in HSE06 into 3.22 eV.", "Some polarisation reaches 1 per μm at 3.30 eV, and at 3.75 eV all of them do, a spread of 0.45 eV. By axis, it is first reached at 3.30 eV across c and 3.75 eV along c.", "Up to 10 eV, the mean ε₂, smoothed by 0.1 eV, has peaks of 3.6 at 5.9 eV and 4.4 at 8.2 eV.", "Without the coupling, by the same functional and shift, absorption would reach 1 per μm at 4.12 eV, which is 0.06 eV above its band gap of 4.06 eV; the spread between polarisations would be 0.51 eV; the index at 589 nm would be 1.77; the Abbe number would be 24.8; a film's efficiency would be 0.0%."]}, "run_times": {"this_property": ["r²SCAN single point, 2 runs (4 atoms): 2 s (64 k-points) and 4 s (256 k-points) on 4 vCPUs (Intel Xeon).", "r²SCAN single point with band energies, 2 runs (4 atoms, 64 k-points): 4 s (bands at 48 k-points) and 5 s (bands at 7 k-points) on 4 vCPUs (Intel Xeon).", "HSE06 single point (4 atoms, 32 k-points): 6 s on 16 vCPUs (Intel Xeon).", "r²SCAN+SOC single point with band energies (4 atoms, 64 k-points, with a search for the band edges over many further k-points): 9 s on 16 vCPUs (AMD EPYC).", "r²SCAN+SOC single point with independent-particle optics (4 atoms, 108 k-points, 13,500-point k-mesh for the optics, 56 empty bands): 35 min on 16 vCPUs (Intel Xeon).", "r²SCAN single point with independent-particle optics (4 atoms, 108 k-points, 13,500-point k-mesh for the optics, 28 empty bands): 45 s on 16 vCPUs (AMD EPYC).", "r²SCAN single point with independent-particle optics (4 atoms, 108 k-points, 28 empty bands, k·p interpolation between the k-points): 66 s on 4 vCPUs (Intel Xeon).", "Together these used 9.8 vCPU-hours."]}}